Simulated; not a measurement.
{"series": "Responses to fields and strains: Wurtzites with 8 In on cation sites, in a cell of 48 formula units, stress-free", "what_changes": "the host", "about": "These values are gathered from the members' own records, and the series may have further members that aren't given here. A pair of members is compared in the methods that have both. The methods disagree on it if two put it in opposite orders, each by more than any stated margin, and it's otherwise too close to tell if one is within that margin. Signs are counted likewise. A percentage is null where the mean size is within the margin. Agreement between methods doesn't show that they're right.", "quantities": [{"quantity": "the wurtzite phase's static permittivity along c", "methods_and_checks": [{"for": ["AlN", "Al0.75Sc0.25N", "Al0.67Sc0.33N", "Al0.83Sc0.17N"], "about": "DFT, for one domain at 0 K, from structures that the learned potential PET-MAD proposed. Each functional has its own relaxations. Against measurements, the static permittivity of stress-free cells in r²SCAN+rVV10 had errors of −35 to +15% (9 values) in AlN and its alloys."}, {"for": ["GaN", "Ga0.75Sc0.25N"], "about": "DFT, for one domain at 0 K, from structures that the learned potential PET-MAD proposed. Each functional has its own relaxations. Against measurements, the static permittivity of stress-free cells in r²SCAN+rVV10 had errors of +0 to +1% (2 values) in GaN."}], "members": [{"member": "AlN", "r²SCAN+rVV10": 9.78, "r²SCAN": 9.82, "PBEsol": 10.43, "LDA": 10.12, "HSE06": 9.69}, {"member": "GaN", "r²SCAN+rVV10": 11.2, "r²SCAN": 11.3, "PBEsol": 11.96, "LDA": 11.4, "HSE06": 10.82}, {"member": "Al0.75Sc0.25N", "r²SCAN+rVV10": 12.15, "r²SCAN": 12.19, "PBEsol": 12.9, "LDA": 12.6, "HSE06": 11.93}, {"member": "Al0.67Sc0.33N", "r²SCAN+rVV10": 13.19, "r²SCAN": 13.18, "PBEsol": 14.02, "LDA": 13.8, "HSE06": 12.86}, {"member": "Al0.83Sc0.17N", "r²SCAN+rVV10": 11.26, "r²SCAN": 11.31, "PBEsol": 11.99, "LDA": 11.68, "HSE06": 11.09}, {"member": "Ga0.75Sc0.25N", "r²SCAN+rVV10": 12.78, "r²SCAN": 12.85, "PBEsol": 13.53, "LDA": 13.09, "HSE06": 12.32}], "agreement": {"margin": 0.05, "all methods": {"on_each_member's_sign": {"agree": 6, "disagree": 0}, "on_each_pair's_order": {"agree": 14, "disagree": 0, "too_close_to_tell": 1}}, "r²SCAN against r²SCAN+rVV10": {"on_each_member's_sign": {"agree": 6, "disagree": 0}, "on_each_pair's_order": {"agree": 14, "disagree": 0, "too_close_to_tell": 1}, "mean_difference": 0.0483, "mean_absolute_difference_as_percent_of_the_mean_size": 0.4, "mean_absolute_difference_in_changes_between_members_as_percent_of_their_mean_size": 2.9}, "PBEsol against r²SCAN+rVV10": {"on_each_member's_sign": {"agree": 6, "disagree": 0}, "on_each_pair's_order": {"agree": 14, "disagree": 0, "too_close_to_tell": 1}, "mean_difference": 0.745, "mean_absolute_difference_as_percent_of_the_mean_size": 6.4, "mean_absolute_difference_in_changes_between_members_as_percent_of_their_mean_size": 4.4}, "LDA against r²SCAN+rVV10": {"on_each_member's_sign": {"agree": 6, "disagree": 0}, "on_each_pair's_order": {"agree": 15, "disagree": 0}, "mean_difference": 0.388, "mean_absolute_difference_as_percent_of_the_mean_size": 3.3, "mean_absolute_difference_in_changes_between_members_as_percent_of_their_mean_size": 11.2}, "HSE06 against r²SCAN+rVV10": {"on_each_member's_sign": {"agree": 6, "disagree": 0}, "on_each_pair's_order": {"agree": 15, "disagree": 0}, "mean_difference": -0.275, "mean_absolute_difference_as_percent_of_the_mean_size": 2.3, "mean_absolute_difference_in_changes_between_members_as_percent_of_their_mean_size": 11.4}}}, {"quantity": "the wurtzite phase's e33, in C/m²", "methods_and_checks": [{"for": ["AlN", "Al0.75Sc0.25N", "Al0.67Sc0.33N", "Al0.83Sc0.17N"], "about": "DFT, for one domain at 0 K, from structures that the learned potential PET-MAD proposed. Each functional has its own relaxations. Against measurements, the constants e of stress-free cells in r²SCAN+rVV10 had errors of −13 to +24% (14 values) in AlN and its alloys."}, {"for": ["GaN", "Ga0.75Sc0.25N"], "about": "DFT, for one domain at 0 K, from structures that the learned potential PET-MAD proposed. Each functional has its own relaxations. This quantity wasn't checked against measurements in GaN."}], "members": [{"member": "AlN", "r²SCAN+rVV10": 1.37, "r²SCAN": 1.32, "PBEsol": 1.4, "LDA": 1.45, "HSE06": 1.37}, {"member": "GaN", "r²SCAN+rVV10": 0.89, "r²SCAN": 0.83, "PBEsol": 0.84, "LDA": 0.9, "HSE06": 0.85}, {"member": "Al0.75Sc0.25N", "r²SCAN+rVV10": 1.94, "r²SCAN": 1.87, "PBEsol": 1.97, "LDA": 2.07, "HSE06": 1.92}, {"member": "Al0.67Sc0.33N", "r²SCAN+rVV10": 2.27, "r²SCAN": 2.16, "PBEsol": 2.31, "LDA": 2.46, "HSE06": 2.21}, {"member": "Al0.83Sc0.17N", "r²SCAN+rVV10": 1.71, "r²SCAN": 1.65, "PBEsol": 1.74, "LDA": 1.82, "HSE06": 1.7}, {"member": "Ga0.75Sc0.25N", "r²SCAN+rVV10": 1.51, "r²SCAN": 1.41, "PBEsol": 1.44, "LDA": 1.54, "HSE06": 1.42}], "agreement": {"margin": 0.015, "all methods": {"on_each_member's_sign": {"agree": 6, "disagree": 0}, "on_each_pair's_order": {"agree": 15, "disagree": 0}}, "r²SCAN against r²SCAN+rVV10": {"on_each_member's_sign": {"agree": 6, "disagree": 0}, "on_each_pair's_order": {"agree": 15, "disagree": 0}, "mean_difference": -0.075, "mean_absolute_difference_as_percent_of_the_mean_size": 4.6, "mean_absolute_difference_in_changes_between_members_as_percent_of_their_mean_size": 4.9}, "PBEsol against r²SCAN+rVV10": {"on_each_member's_sign": {"agree": 6, "disagree": 0}, "on_each_pair's_order": {"agree": 15, "disagree": 0}, "mean_difference": 0.00167, "mean_absolute_difference_as_percent_of_the_mean_size": 2.6, "mean_absolute_difference_in_changes_between_members_as_percent_of_their_mean_size": 9.0}, "LDA against r²SCAN+rVV10": {"on_each_member's_sign": {"agree": 6, "disagree": 0}, "on_each_pair's_order": {"agree": 15, "disagree": 0}, "mean_difference": 0.0917, "mean_absolute_difference_as_percent_of_the_mean_size": 5.7, "mean_absolute_difference_in_changes_between_members_as_percent_of_their_mean_size": 14.0}, "HSE06 against r²SCAN+rVV10": {"on_each_member's_sign": {"agree": 6, "disagree": 0}, "on_each_pair's_order": {"agree": 15, "disagree": 0}, "mean_difference": -0.0367, "mean_absolute_difference_as_percent_of_the_mean_size": 2.3, "mean_absolute_difference_in_changes_between_members_as_percent_of_their_mean_size": 7.0}}}, {"quantity": "the wurtzite phase's d33 with its plane clamped, in pm/V", "methods_and_checks": [{"for": ["AlN", "Al0.75Sc0.25N", "Al0.67Sc0.33N", "Al0.83Sc0.17N"], "about": "DFT, for one domain at 0 K, from structures that the learned potential PET-MAD proposed. Each functional has its own relaxations. Against measurements, the constants d of stress-free cells in r²SCAN+rVV10 had errors of −22 to +28% (9 values) in AlN and its alloys."}, {"for": ["GaN", "Ga0.75Sc0.25N"], "about": "DFT, for one domain at 0 K, from structures that the learned potential PET-MAD proposed. Each functional has its own relaxations. This quantity wasn't checked against measurements in GaN."}], "members": [{"member": "AlN", "r²SCAN+rVV10": 3.8, "r²SCAN": 3.67, "PBEsol": 4.14, "LDA": 4.1, "HSE06": 3.79}, {"member": "GaN", "r²SCAN+rVV10": 2.47, "r²SCAN": 2.31, "PBEsol": 2.44, "LDA": 2.45, "HSE06": 2.35}, {"member": "Al0.75Sc0.25N", "r²SCAN+rVV10": 7.89, "r²SCAN": 7.55, "PBEsol": 8.63, "LDA": 8.76, "HSE06": 7.8}, {"member": "Al0.67Sc0.33N", "r²SCAN+rVV10": 10.98, "r²SCAN": 10.33, "PBEsol": 12.1, "LDA": 12.63, "HSE06": 10.59}, {"member": "Al0.83Sc0.17N", "r²SCAN+rVV10": 6.07, "r²SCAN": 5.84, "PBEsol": 6.65, "LDA": 6.67, "HSE06": 6.04}, {"member": "Ga0.75Sc0.25N", "r²SCAN+rVV10": 6.07, "r²SCAN": 5.69, "PBEsol": 6.08, "LDA": 6.16, "HSE06": 5.57}], "agreement": {"margin": 0.05, "all methods": {"on_each_member's_sign": {"agree": 6, "disagree": 0}, "on_each_pair's_order": {"agree": 14, "disagree": 0, "too_close_to_tell": 1}}, "r²SCAN against r²SCAN+rVV10": {"on_each_member's_sign": {"agree": 6, "disagree": 0}, "on_each_pair's_order": {"agree": 14, "disagree": 0, "too_close_to_tell": 1}, "mean_difference": -0.315, "mean_absolute_difference_as_percent_of_the_mean_size": 5.1, "mean_absolute_difference_in_changes_between_members_as_percent_of_their_mean_size": 6.1}, "PBEsol against r²SCAN+rVV10": {"on_each_member's_sign": {"agree": 6, "disagree": 0}, "on_each_pair's_order": {"agree": 14, "disagree": 0, "too_close_to_tell": 1}, "mean_difference": 0.46, "mean_absolute_difference_as_percent_of_the_mean_size": 7.6, "mean_absolute_difference_in_changes_between_members_as_percent_of_their_mean_size": 14.9}, "LDA against r²SCAN+rVV10": {"on_each_member's_sign": {"agree": 6, "disagree": 0}, "on_each_pair's_order": {"agree": 14, "disagree": 0, "too_close_to_tell": 1}, "mean_difference": 0.582, "mean_absolute_difference_as_percent_of_the_mean_size": 9.5, "mean_absolute_difference_in_changes_between_members_as_percent_of_their_mean_size": 20.0}, "HSE06 against r²SCAN+rVV10": {"on_each_member's_sign": {"agree": 6, "disagree": 0}, "on_each_pair's_order": {"agree": 14, "disagree": 0, "too_close_to_tell": 1}, "mean_difference": -0.19, "mean_absolute_difference_as_percent_of_the_mean_size": 3.1, "mean_absolute_difference_in_changes_between_members_as_percent_of_their_mean_size": 6.5}}}, {"quantity": "the wurtzite phase's thickness coupling kt², in %", "methods_and_checks": [{"for": ["AlN", "Al0.75Sc0.25N", "Al0.67Sc0.33N", "Al0.83Sc0.17N"], "about": "DFT, for one domain at 0 K, from structures that the learned potential PET-MAD proposed. Each functional has its own relaxations. Against measurements, the coupling of stress-free cells in r²SCAN+rVV10 had errors of −4 to +94% (7 values) in AlN and its alloys."}, {"for": ["GaN", "Ga0.75Sc0.25N"], "about": "DFT, for one domain at 0 K, from structures that the learned potential PET-MAD proposed. Each functional has its own relaxations. This quantity wasn't checked against measurements in GaN."}], "members": [{"member": "AlN", "r²SCAN+rVV10": 5.7, "r²SCAN": 5.3, "PBEsol": 5.9, "LDA": 6.2, "HSE06": 5.7}, {"member": "GaN", "r²SCAN+rVV10": 2.2, "r²SCAN": 1.9, "PBEsol": 1.9, "LDA": 2.1, "HSE06": 2.1}, {"member": "Al0.75Sc0.25N", "r²SCAN+rVV10": 12.5, "r²SCAN": 11.6, "PBEsol": 13.0, "LDA": 14.0, "HSE06": 12.4}, {"member": "Al0.67Sc0.33N", "r²SCAN+rVV10": 17.6, "r²SCAN": 16.0, "PBEsol": 18.4, "LDA": 20.3, "HSE06": 17.1}, {"member": "Al0.83Sc0.17N", "r²SCAN+rVV10": 9.4, "r²SCAN": 8.8, "PBEsol": 9.8, "LDA": 10.5, "HSE06": 9.5}, {"member": "Ga0.75Sc0.25N", "r²SCAN+rVV10": 7.5, "r²SCAN": 6.6, "PBEsol": 6.8, "LDA": 7.6, "HSE06": 6.7}], "agreement": {"margin": 0.15, "all methods": {"on_each_member's_sign": {"agree": 6, "disagree": 0}, "on_each_pair's_order": {"agree": 15, "disagree": 0}}, "r²SCAN against r²SCAN+rVV10": {"on_each_member's_sign": {"agree": 6, "disagree": 0}, "on_each_pair's_order": {"agree": 15, "disagree": 0}, "mean_difference": -0.783, "mean_absolute_difference_as_percent_of_the_mean_size": 8.6, "mean_absolute_difference_in_changes_between_members_as_percent_of_their_mean_size": 8.4}, "PBEsol against r²SCAN+rVV10": {"on_each_member's_sign": {"agree": 6, "disagree": 0}, "on_each_pair's_order": {"agree": 15, "disagree": 0}, "mean_difference": 0.15, "mean_absolute_difference_as_percent_of_the_mean_size": 5.3, "mean_absolute_difference_in_changes_between_members_as_percent_of_their_mean_size": 10.2}, "LDA against r²SCAN+rVV10": {"on_each_member's_sign": {"agree": 6, "disagree": 0}, "on_each_pair's_order": {"agree": 15, "disagree": 0}, "mean_difference": 0.967, "mean_absolute_difference_as_percent_of_the_mean_size": 10.9, "mean_absolute_difference_in_changes_between_members_as_percent_of_their_mean_size": 18.9}, "HSE06 against r²SCAN+rVV10": {"on_each_member's_sign": {"agree": 6, "disagree": 0}, "on_each_pair's_order": {"agree": 15, "disagree": 0}, "mean_difference": -0.233, "mean_absolute_difference_as_percent_of_the_mean_size": 2.9, "mean_absolute_difference_in_changes_between_members_as_percent_of_their_mean_size": 6.0}}}, {"quantity": "the wurtzite phase's C33, in GPa", "methods_and_checks": [{"for": ["AlN", "Al0.75Sc0.25N", "Al0.67Sc0.33N", "Al0.83Sc0.17N"], "about": "DFT, for one domain at 0 K, from structures that the learned potential PET-MAD proposed. Each functional has its own relaxations. Against measurements, the stiffness of stress-free cells in r²SCAN+rVV10 had errors of −16 to +14% (19 values) in AlN and its alloys."}, {"for": ["GaN", "Ga0.75Sc0.25N"], "about": "DFT, for one domain at 0 K, from structures that the learned potential PET-MAD proposed. Each functional has its own relaxations. Against measurements, the stiffness of stress-free cells in r²SCAN+rVV10 had errors of −2 to +5% (5 values) in GaN."}], "members": [{"member": "AlN", "r²SCAN+rVV10": 361.0, "r²SCAN": 359.0, "PBEsol": 337.0, "LDA": 355.0, "HSE06": 360.0}, {"member": "GaN", "r²SCAN+rVV10": 362.0, "r²SCAN": 358.0, "PBEsol": 344.0, "LDA": 369.0, "HSE06": 363.0}, {"member": "Al0.75Sc0.25N", "r²SCAN+rVV10": 246.0, "r²SCAN": 247.0, "PBEsol": 228.0, "LDA": 237.0, "HSE06": 247.0}, {"member": "Al0.67Sc0.33N", "r²SCAN+rVV10": 206.0, "r²SCAN": 209.0, "PBEsol": 191.0, "LDA": 195.0, "HSE06": 209.0}, {"member": "Al0.83Sc0.17N", "r²SCAN+rVV10": 282.0, "r²SCAN": 282.0, "PBEsol": 262.0, "LDA": 273.0, "HSE06": 282.0}, {"member": "Ga0.75Sc0.25N", "r²SCAN+rVV10": 248.0, "r²SCAN": 249.0, "PBEsol": 237.0, "LDA": 250.0, "HSE06": 254.0}], "agreement": {"margin": 1.5, "all methods": {"on_each_member's_sign": {"agree": 6, "disagree": 0}, "on_each_pair's_order": {"agree": 14, "disagree": 0, "too_close_to_tell": 1}}, "r²SCAN against r²SCAN+rVV10": {"on_each_member's_sign": {"agree": 6, "disagree": 0}, "on_each_pair's_order": {"agree": 14, "disagree": 0, "too_close_to_tell": 1}, "mean_difference": -0.167, "mean_absolute_difference_as_percent_of_the_mean_size": 0.6, "mean_absolute_difference_in_changes_between_members_as_percent_of_their_mean_size": 3.9}, "PBEsol against r²SCAN+rVV10": {"on_each_member's_sign": {"agree": 6, "disagree": 0}, "on_each_pair's_order": {"agree": 14, "disagree": 0, "too_close_to_tell": 1}, "mean_difference": -17.7, "mean_absolute_difference_as_percent_of_the_mean_size": 6.2, "mean_absolute_difference_in_changes_between_members_as_percent_of_their_mean_size": 6.9}, "LDA against r²SCAN+rVV10": {"on_each_member's_sign": {"agree": 6, "disagree": 0}, "on_each_pair's_order": {"agree": 14, "disagree": 0, "too_close_to_tell": 1}, "mean_difference": -4.33, "mean_absolute_difference_as_percent_of_the_mean_size": 2.6, "mean_absolute_difference_in_changes_between_members_as_percent_of_their_mean_size": 10.9}, "HSE06 against r²SCAN+rVV10": {"on_each_member's_sign": {"agree": 6, "disagree": 0}, "on_each_pair's_order": {"agree": 14, "disagree": 0, "too_close_to_tell": 1}, "mean_difference": 1.67, "mean_absolute_difference_as_percent_of_the_mean_size": 0.7, "mean_absolute_difference_in_changes_between_members_as_percent_of_their_mean_size": 3.8}}}]}